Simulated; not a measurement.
{"series": "Ru(0001) | 7 atomic planes of Ta-terminated rock-salt TaN(111) | another conductor", "what_changes": "that conductor, and with it the match of the lattices", "about": "These values are gathered from the members' own records, and the series may have further members that aren't given here. A pair of members is compared in the methods that have both. The methods disagree on it if two put it in opposite orders, each by more than any stated margin, and it's otherwise too close to tell if one is within that margin. Signs are counted likewise. A percentage is null where the mean size is within the margin. Agreement between methods doesn't show that they're right.", "quantities": [{"quantity": "the specific resistance at 300 K, in fΩ m²", "methods_and_checks": ["Landauer transmission at zero bias between perfect leads, by plane-wave DFT, with every method on one structure. The value is 1/G − (1/G₁ + 1/G₂)/2, where G₁ and G₂ are the ballistic conductances of the two leads alone. This method missed its lab check. On sharp joins of 27 pairs of elemental metals, the main method differed from the resistances measured in cold, mostly sputtered multilayers by a factor of 1.8 on average, with 16 too high, and several off by over threefold. A magnet counted by a quarter of the sum of its two spins' resistances. Without the 4 pairs that mix most in those samples the mean factor was 1.6. Where two pairs' measurements differ by over 75%, it ordered them rightly 83% of the time. Through a layer of h-BN it was many orders of magnitude under the one measurement, whose transferred sheet may not have been in clean contact. We found no usable measurement for a conducting liner, a residue or a compound's join."], "members": [{"member": "Cu(111)", "note": "12:9:13 cells of Ru:TaN:Cu, with their closest rows of metal atoms 30° and 14° apart and strains of up to 1.4%. Other forms, in r²SCAN: 1.76 (0.02 J/m² higher). These values are for the TaN's ideal Ta face. The lowest form that we found with N moved out from beneath such a face (2 N at the upper face, where each plane has 9 sites) is 0.29 J/m² lower in r²SCAN (7% of that interface's work). Its resistance in fΩ m² is 2.13 in r²SCAN, 1.99 in PBEsol and 2.2 in LAK.", "r²SCAN": 1.62, "PBEsol": 1.59, "LAK": 1.62}, {"member": "Ru(0001)", "note": "4:3:4 cells of Ru:TaN:Ru, with their closest rows of metal atoms 30° apart and strains of up to 0.3%. These values are for the TaN's ideal Ta face. The lowest form that we found with N moved out from beneath such a face (1 N at the lower face, where each plane has 3 sites) is 0.23 J/m² higher in r²SCAN (4% of that interface's work). So small a repeat can't show whether a smaller share would gain.", "r²SCAN": 1.17, "PBEsol": 1.12, "LAK": 1.2}], "agreement": {"margin": 0.02, "all methods": {"on_each_member's_sign": {"agree": 2, "disagree": 0}, "on_each_pair's_order": {"agree": 1, "disagree": 0}}, "PBEsol against r²SCAN": {"on_each_member's_sign": {"agree": 2, "disagree": 0}, "on_each_pair's_order": {"agree": 1, "disagree": 0}, "mean_difference": -0.04, "mean_absolute_difference_as_percent_of_the_mean_size": 2.9, "mean_absolute_difference_in_changes_between_members_as_percent_of_their_mean_size": 4.4}, "LAK against r²SCAN": {"on_each_member's_sign": {"agree": 2, "disagree": 0}, "on_each_pair's_order": {"agree": 1, "disagree": 0}, "mean_difference": 0.015, "mean_absolute_difference_as_percent_of_the_mean_size": 1.1, "mean_absolute_difference_in_changes_between_members_as_percent_of_their_mean_size": 6.7}}}, {"quantity": "the work of adhesion (the least, where several interfaces were parted), in J/m²", "methods_and_checks": ["Plane-wave DFT, at 0 K, with the other methods as single points. Works of adhesion missed our lab check, on 12 similar pairs, nearly all with Cu. Clean cells at 0 K differed from the measurements, most of which were made hot, by 99% of their size on average (10 too high)."], "members": [{"member": "Cu(111)", "note": "12:9:13 cells of Ru:TaN:Cu, with their closest rows of metal atoms 30° and 14° apart and strains of up to 1.4%. These values are for the TaN's ideal Ta face. The lowest form that we found with N moved out from beneath such a face (2 N at the upper face, where each plane has 9 sites) is 0.29 J/m² lower in r²SCAN (7% of that interface's work). Parting that form where it has such N takes 3.09 J/m² in r²SCAN, counted to bare TaN that keeps the moved N, and not to the ideal bare face, which mostly lies higher.", "r²SCAN": 4.02, "PBEsol": 4.25, "RPBE": 3.27}, {"member": "Ru(0001)", "note": "4:3:4 cells of Ru:TaN:Ru, with their closest rows of metal atoms 30° apart and strains of up to 0.3%. These values are for the TaN's ideal Ta face. The lowest form that we found with N moved out from beneath such a face (1 N at the lower face, where each plane has 3 sites) is 0.23 J/m² higher in r²SCAN (4% of that interface's work). So small a repeat can't show whether a smaller share would gain.", "r²SCAN": 5.86, "PBEsol": 6.07, "RPBE": 5.08}], "agreement": {"margin": 0.05, "all methods": {"on_each_member's_sign": {"agree": 2, "disagree": 0}, "on_each_pair's_order": {"agree": 1, "disagree": 0}}, "PBEsol against r²SCAN": {"on_each_member's_sign": {"agree": 2, "disagree": 0}, "on_each_pair's_order": {"agree": 1, "disagree": 0}, "mean_difference": 0.22, "mean_absolute_difference_as_percent_of_the_mean_size": 4.5, "mean_absolute_difference_in_changes_between_members_as_percent_of_their_mean_size": 1.1}, "RPBE against r²SCAN": {"on_each_member's_sign": {"agree": 2, "disagree": 0}, "on_each_pair's_order": {"agree": 1, "disagree": 0}, "mean_difference": -0.765, "mean_absolute_difference_as_percent_of_the_mean_size": 15.5, "mean_absolute_difference_in_changes_between_members_as_percent_of_their_mean_size": 1.6}}}]}